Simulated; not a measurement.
{"material": "C49-TiSi₂ on F-terminated diamond(111)", "family": "contacts to diamond", "design": {"semiconductor": "diamond", "face": "(111)", "contact": "C49-TiSi2", "termination": "F"}, "name": "C49-TiSi₂ on F-terminated diamond(111)", "semiconductor": "diamond", "semiconductor_face": "(111)", "contact": "C49-TiSi2", "contact_structure": "C49", "contact_space_group": "Cmcm", "spin": "none, so any magnetic order is left out", "terminating_element": "F", "segregated_element": null, "method": "Periodic cells of alternating semiconductor and contact, each with two interfaces and its own orientation of the contact, which takes the strain. The learned potential PET-MAD chose each cell's endings and arrangement. Our DFT code then relaxed all but the semiconductor's middle in r²SCAN (PAW, 480 eV). A barrier joins r²SCAN's Fermi level to the bulk's HSE06 band edges through the electrostatic potential in that middle, with spin–orbit coupling in the valence edge. It and the interface energy are means of the cell's two interfaces. The interface energy is against the bulk semiconductor and the strained contact, whose strain energy is the learned potential's, at the chemical potentials given, which are in the middle of any range that is left free, and against the pure element for any added atoms. That with no reservoir has each cell at the potentials that favour it least, of those that the two crystals allow. A relaxation has settled once its forces are under 0.12 eV/Å and the next step promises under 0.03 eV, or once they are under 0.35 eV/Å and two steps have gained under 0.03 eV.", "check_against_measurements": {"summary": "This method failed its comparison with measurements on such contacts. Against published hole barriers of 38 contacts on bare or terminated diamond, it was 0.62 eV off (root mean square), and 0.31 eV too high on average. The difference between two contacts or terminations was 0.66 eV off, which ties with the 0.67 eV of predicting none. Compounds and interface energies are unchecked. That comparison came before terminated faces were made to keep their order, and a rerun of most of those cases was no better. The calculated gap is 5.30 eV, against a measured 5.47 (as quoted by Baumann and Nemanich, Journal of Applied Physics 83, 2072, 1998). So these values are this method's, and aren't known to be a real contact's.", "properties": {}}, "notes": ["the interface energy includes the added atoms' binding, against their own gas or crystal, so it can be negative", "every interface is clean and at 0 K; the search lets the outer 3 to 4 Å of each crystal mix, which for a reactive metal can take up most or all of the contact, as that may be only 11 Å thick", "the search is short and can miss the lowest arrangement, and the barriers have no image lowering or band bending", "the k-mesh is shifted to leave out the zone's centre, so states at a band's very edge aren't sampled; a negative barrier means that the Fermi level lies in the band, and its size is rough", "VASP supplied the band edges' small steps from the k-mesh to the true extrema, and the spin–orbit shift", "each face has one terminating atom for each of its outer atoms, and the search favoured arrangements that keep that layer on it under the contact"], "caution": "Some of these results are doubtful; see the notes after them.", "electron_barrier_eV": 1.2, "hole_barrier_eV": 4.09, "hse06_band_gap_eV": 5.3, "interface_energy_J_per_m2": -4.15, "interface_energy_with_no_reservoir_J_per_m2": -3.74, "values_are": "means over the cells", "cells_without_a_result": 0, "barrier_standard_error_eV": 0.47, "barrier_standard_error_is": "from these cells' scatter", "chemical_potentials_against_the_elements_eV": {"C": 0.0, "Ti": -0.83, "Si": -0.41}, "cells": [{"contact_face": "(021)", "contact_strains_percent": [-2.2, -6.3], "area_angstrom2": 49.4, "formula": "C162F18Si32Ti20", "electron_barrier_eV": 0.25, "hole_barrier_eV": 5.04, "interface_energy_J_per_m2": -3.48, "k_mesh": [4, 4, 1], "largest_force_eV_per_angstrom": 0.278, "relaxation_settled": false, "thickest_mixed_layer_angstrom": 0.0, "contact_atoms": 52, "contact_atoms_over_3.6_angstrom_from_the_semiconductors": 52, "structure_from_the_learned_potential": {"lattice_angstrom": [[-1.259, 6.541, 0.0], [-7.553, 0.0, 0.0], [-1.94, 1.831, 36.523]], "species": ["Ti", "Ti", "Si", "Si", "Si", "Si", "Si", "Si", "Si", "Si", "Ti", "Ti", "Ti", "Ti", "F", "F", "F", "F", "F", "F", "F", "F", "F", "C", "C", "C", "C", "C", "C", "C", "C", "C", "C", "C", "C", "C", "C", "C", "C", "C", "C", "C", "C", "C", "C", "C", "C", "C", "C", "C", "C", "C", "C", "C", "C", "C", "C", "C", "C", "C", "C", "C", "C", "C", "C", "C", "C", "C", "C", "C", "C", "C", "C", "C", "C", "C", "C", "C", "C", "C", "C", "C", "C", "C", "C", "C", "C", "C", "C", "C", "C", "C", "C", "C", "C", "C", "C", "C", "C", "C", "C", "C", "C", "C", "C", "C", "C", "C", "C", "C", "C", "C", "C", "C", "C", "C", "C", "C", "C", "C", "C", "C", "C", "C", "C", "C", "C", "C", "C", "C", "C", "C", "C", "C", "C", "C", "C", "C", "C", "C", "C", "C", "C", "C", "C", "C", "C", "C", "C", "C", "C", "C", "C", "C", "C", "C", "C", "C", "C", "C", "C", "C", "C", "C", "C", "C", "C", "C", "C", "C", "C", "C", "C", "C", "C", "C", "C", "C", "C", "C", "C", "C", "C", "C", "C", "F", "F", "F", "F", "F", "F", "F", "F", "F", "Ti", "Ti", "Ti", "Ti", "Si", "Si", "Si", "Si", "Si", "Si", "Si", "Si", "Ti", "Ti", "Ti", "Ti", "Si", "Si", "Si", "Si", "Si", "Si", "Si", "Si", "Ti", "Ti", "Ti", "Ti", "Si", "Si", "Si", "Si", "Si", "Si", "Si", "Si", "Ti", "Ti"], "cartesian_positions_angstrom": [[-1.844, 4.019, -14.869], [-1.211, 0.749, -14.859], [-3.664, 0.204, -14.2], [-4.306, 3.471, -14.184], [-7.205, 2.814, -13.814], [-7.804, 6.08, -13.803], [-1.732, 2.363, -12.858], [-2.326, 5.576, -12.862], [-4.85, 1.652, -12.695], [-5.486, 4.95, -12.692], [-7.244, 1.074, -11.996], [-7.853, 4.348, -11.942], [-2.804, 0.384, -11.8], [-3.497, 3.655, -11.75], [-7.549, 2.908, -9.889], [-6.292, 0.702, -9.877], [-1.263, 0.715, -9.875], [-3.761, 5.102, -9.863], [-3.797, 0.722, -9.854], [-1.264, 5.069, -9.859], [-5.024, 2.923, -9.855], [-2.501, 2.909, -9.858], [-6.311, 5.084, -9.85], [-7.551, 2.906, -8.459], [-6.301, 0.722, -8.454], [-5.031, 2.907, -8.449], [-1.258, 5.078, -8.442], [-6.3, 5.084, -8.449], [-1.262, 0.72, -8.447], [-3.779, 0.718, -8.436], [-3.777, 5.086, -8.435], [-2.522, 2.906, -8.437], [-7.555, 1.45, -7.983], [-5.039, 1.449, -7.971], [-6.296, 3.629, -7.974], [-7.558, 5.808, -7.97], [-2.517, 5.81, -7.974], [-3.776, 3.634, -7.967], [-1.257, 3.627, -7.976], [-2.519, 1.449, -7.972], [-5.038, 5.806, -7.964], [-6.294, 3.633, -6.418], [-5.038, 1.451, -6.415], [-7.555, 1.451, -6.42], [-5.036, 5.812, -6.408], [-7.554, 5.814, -6.416], [-2.518, 1.448, -6.415], [-3.776, 3.63, -6.415], [-1.256, 3.631, -6.42], [-2.516, 5.81, -6.419], [-5.037, -0.002, -5.9], [-6.295, 2.177, -5.908], [-5.033, 4.356, -5.905], [-1.26, 2.177, -5.907], [0.0, -0.003, -5.906], [-7.553, 4.358, -5.905], [-3.776, 2.176, -5.905], [-2.517, 4.356, -5.907], [-3.773, 6.538, -5.904], [-5.032, 0.001, -4.358], [-7.552, 4.359, -4.366], [-1.257, 2.174, -4.364], [-5.031, 4.36, -4.364], [-6.297, 2.176, -4.364], [-7.554, -0.002, -4.362], [-2.515, 4.357, -4.365], [-3.775, 2.181, -4.363], [-2.518, -0.001, -4.362], [-5.038, 2.905, -3.853], [-6.293, 5.086, -3.853], [-6.294, 0.723, -3.853], [-2.513, 2.904, -3.853], [-3.773, 5.087, -3.849], [-3.776, 0.728, -3.851], [-7.553, 2.906, -3.853], [-1.255, 5.085, -3.852], [-1.257, 0.724, -3.85], [-5.036, 2.907, -2.313], [-6.294, 5.088, -2.313], [-6.294, 0.727, -2.313], [-2.518, 2.907, -2.313], [-3.777, 5.088, -2.313], [-3.777, 0.727, -2.313], [-7.553, 2.907, -2.313], [-1.259, 5.088, -2.313], [-1.259, 0.727, -2.313], [-3.777, 3.634, -1.799], [-5.036, 5.814, -1.799], [-5.036, 1.454, -1.799], [-1.259, 3.634, -1.799], [-2.518, 5.814, -1.799], [-2.518, 1.454, -1.799], [-6.294, 3.634, -1.799], [-7.553, 5.814, -1.799], [-7.553, 1.454, -1.799], [-3.777, 3.634, -0.257], [-5.036, 5.814, -0.257], [-5.036, 1.454, -0.257], [-1.259, 3.634, -0.257], [-2.518, 5.814, -0.257], [-2.518, 1.454, -0.257], [-6.294, 3.634, -0.257], [-7.553, 5.814, -0.257], [-7.553, 1.454, -0.257], [-2.518, 4.361, 0.257], [-3.777, 6.541, 0.257], [-3.777, 2.18, 0.257], [-7.553, 4.361, 0.257], [-1.259, 6.541, 0.257], [-1.259, 2.18, 0.257], [-5.036, 4.361, 0.257], [-6.294, 6.541, 0.257], [-6.294, 2.18, 0.257], [-2.518, 4.361, 1.799], [-3.777, 6.541, 1.799], [-3.777, 2.18, 1.799], [-7.553, 4.361, 1.799], [-1.259, 6.541, 1.799], [-1.259, 2.18, 1.799], [-5.036, 4.361, 1.799], [-6.294, 6.541, 1.799], [-6.294, 2.18, 1.799], [-1.259, 5.088, 2.313], [-1.259, 0.727, 2.313], [-2.518, 2.907, 2.313], [-6.294, 5.088, 2.313], [-6.294, 0.727, 2.313], [-7.553, 2.907, 2.313], [-3.777, 5.088, 2.313], [-3.777, 0.727, 2.313], [-5.036, 2.907, 2.313], [-1.26, 5.092, 3.852], [-1.258, 0.725, 3.85], [-2.519, 2.905, 3.851], [-6.292, 5.085, 3.852], [-6.296, 0.727, 3.851], [-7.556, 2.91, 3.852], [-3.779, 5.085, 3.852], [-3.777, 0.723, 3.85], [-5.038, 2.904, 3.852], [-2.521, 5.813, 4.36], [-6.295, 3.631, 4.366], [-5.036, 5.811, 4.365], [-1.262, 3.636, 4.358], [-7.555, 1.455, 4.363], [-5.035, 1.447, 4.361], [-3.779, 3.63, 4.359], [-2.517, 1.45, 4.36], [-7.55, 5.814, 4.361], [-5.036, 5.812, 5.909], [-2.517, 5.812, 5.903], [-6.294, 3.632, 5.91], [-1.259, 3.632, 5.899], [-7.553, 5.813, 5.906], [-5.034, 1.447, 5.904], [-7.554, 1.452, 5.909], [-3.777, 3.63, 5.902], [-2.52, 1.45, 5.902], [-2.518, 4.356, 6.41], [-7.554, -0.003, 6.418], [-7.554, 4.36, 6.417], [-5.035, 4.359, 6.414], [-2.518, -0.002, 6.415], [-6.294, 6.536, 6.422], [-6.29, 2.174, 6.417], [-1.264, 2.18, 6.413], [-3.777, 2.178, 6.416], [-2.518, 4.36, 7.963], [-7.553, 4.355, 7.973], [-7.548, -0.002, 7.976], [-5.037, 4.352, 7.97], [-1.259, 2.181, 7.966], [-6.298, 2.176, 7.971], [-2.518, -0.001, 7.972], [-5.036, -0.008, 7.987], [-3.773, 2.178, 7.972], [-3.777, 5.081, 8.435], [-2.518, 2.91, 8.434], [-1.262, 5.081, 8.451], [-1.258, 0.728, 8.433], [-7.552, 2.903, 8.455], [-5.038, 2.903, 8.44], [-6.293, 5.078, 8.454], [-6.288, 0.724, 8.457], [-3.776, 0.725, 8.446], [-7.556, 2.887, 9.853], [-1.262, 5.082, 9.856], [-3.783, 5.1, 9.856], [-1.239, 0.72, 9.854], [-2.523, 2.906, 9.861], [-5.024, 2.907, 9.856], [-6.294, 0.731, 9.879], [-3.763, 0.722, 9.874], [-6.304, 5.089, 9.881], [-2.772, 4.369, 11.749], [-2.209, 1.091, 11.806], [-5.966, 3.668, 11.949], [-5.314, 0.405, 11.997], [-0.786, 3.075, 12.694], [-1.418, 6.376, 12.699], [-4.534, 5.658, 12.871], [-3.94, 2.449, 12.875], [-6.024, 1.938, 13.803], [-6.62, 5.209, 13.815], [-1.967, 4.554, 14.188], [-1.35, 1.279, 14.207], [-3.803, 0.729, 14.865], [-4.429, 4.001, 14.877], [-7.549, 3.295, 15.228], [-6.919, 0.022, 15.232], [-2.437, 2.74, 15.866], [-3.065, 6.004, 15.866], [-5.418, 2.077, 16.187], [-6.043, 5.347, 16.197], [-7.51, 1.591, 17.104], [-8.142, 4.859, 17.103], [-2.956, 0.926, 17.427], [-3.584, 4.195, 17.434], [-5.366, 0.379, 18.129], [-5.994, 3.647, 18.13], [-1.589, 2.931, 18.399], [-2.218, 6.204, 18.397], [-4.0, 2.386, 19.104], [-4.63, 5.659, 19.098], [-6.997, 1.721, 19.424], [-7.625, 4.993, 19.424], [-1.536, 1.234, 20.341], [-2.17, 4.506, 20.332], [-4.517, 0.573, 20.666], [-5.148, 3.85, 20.666], [-6.956, 0.016, 21.296], [-7.587, 3.288, 21.295]]}, "structure_relaxed_in_r2scan": {"lattice_angstrom": [[-1.259, 6.541, 0.0], [-7.553, 0.0, 0.0], [-2.039, 1.866, 37.907]], "species": ["Ti", "Ti", "Si", "Si", "Si", "Si", "Si", "Si", "Si", "Si", "Ti", "Ti", "Ti", "Ti", "F", "F", "F", "F", "F", "F", "F", "F", "F", "C", "C", "C", "C", "C", "C", "C", "C", "C", "C", "C", "C", "C", "C", "C", "C", "C", "C", "C", "C", "C", "C", "C", "C", "C", "C", "C", "C", "C", "C", "C", "C", "C", "C", "C", "C", "C", "C", "C", "C", "C", "C", "C", "C", "C", "C", "C", "C", "C", "C", "C", "C", "C", "C", "C", "C", "C", "C", "C", "C", "C", "C", "C", "C", "C", "C", "C", "C", "C", "C", "C", "C", "C", "C", "C", "C", "C", "C", "C", "C", "C", "C", "C", "C", "C", "C", "C", "C", "C", "C", "C", "C", "C", "C", "C", "C", "C", "C", "C", "C", "C", "C", "C", "C", "C", "C", "C", "C", "C", "C", "C", "C", "C", "C", "C", "C", "C", "C", "C", "C", "C", "C", "C", "C", "C", "C", "C", "C", "C", "C", "C", "C", "C", "C", "C", "C", "C", "C", "C", "C", "C", "C", "C", "C", "C", "C", "C", "C", "C", "C", "C", "C", "C", "C", "C", "C", "C", "C", "C", "C", "C", "C", "F", "F", "F", "F", "F", "F", "F", "F", "F", "Ti", "Ti", "Ti", "Ti", "Si", "Si", "Si", "Si", "Si", "Si", "Si", "Si", "Ti", "Ti", "Ti", "Ti", "Si", "Si", "Si", "Si", "Si", "Si", "Si", "Si", "Ti", "Ti", "Ti", "Ti", "Si", "Si", "Si", "Si", "Si", "Si", "Si", "Si", "Ti", "Ti"], "cartesian_positions_angstrom": [[-1.802, 4.002, -15.678], [-1.173, 0.733, -15.681], [-3.648, 0.184, -15.038], [-4.271, 3.459, -15.042], [-7.181, 2.776, -14.691], [-7.812, 6.046, -14.703], [-1.658, 2.323, -13.586], [-2.302, 5.603, -13.6], [-4.842, 1.671, -13.502], [-5.475, 4.931, -13.491], [-7.152, 1.042, -12.895], [-7.798, 4.336, -12.893], [-2.874, 0.378, -12.676], [-3.472, 3.647, -12.679], [-7.538, 2.906, -9.841], [-6.278, 0.718, -9.843], [-1.254, 0.722, -9.843], [-3.77, 5.082, -9.847], [-3.777, 0.725, -9.847], [-1.255, 5.091, -9.843], [-5.041, 2.905, -9.84], [-2.511, 2.905, -9.843], [-6.288, 5.092, -9.841], [-7.548, 2.906, -8.467], [-6.291, 0.725, -8.473], [-5.03, 2.903, -8.47], [-1.252, 5.085, -8.472], [-6.291, 5.086, -8.473], [-1.253, 0.723, -8.469], [-3.771, 0.724, -8.472], [-3.775, 5.087, -8.466], [-2.513, 2.908, -8.466], [-7.55, 1.452, -7.972], [-5.03, 1.448, -7.974], [-6.289, 3.632, -7.974], [-7.548, 5.814, -7.971], [-2.514, 5.81, -7.975], [-3.773, 3.635, -7.974], [-1.253, 3.633, -7.97], [-2.512, 1.452, -7.974], [-5.032, 5.812, -7.972], [-6.29, 3.633, -6.426], [-5.03, 1.452, -6.424], [-7.547, 1.451, -6.423], [-5.031, 5.811, -6.422], [-7.548, 5.812, -6.423], [-2.515, 1.448, -6.424], [-3.774, 3.63, -6.424], [-1.254, 3.63, -6.422], [-2.512, 5.811, -6.424], [-5.031, -0.001, -5.911], [-6.289, 2.18, -5.911], [-5.032, 4.357, -5.909], [-1.256, 2.176, -5.911], [0.005, -0.003, -5.912], [-7.549, 4.358, -5.91], [-3.772, 2.177, -5.909], [-2.515, 4.356, -5.911], [-3.773, 6.537, -5.911], [-5.032, -0.0, -4.368], [-7.551, 4.359, -4.367], [-1.254, 2.178, -4.369], [-5.033, 4.36, -4.367], [-6.292, 2.178, -4.369], [-7.551, -0.002, -4.37], [-2.515, 4.359, -4.368], [-3.773, 2.18, -4.367], [-2.514, -0.002, -4.368], [-5.034, 2.905, -3.854], [-6.294, 5.087, -3.854], [-6.293, 0.725, -3.854], [-2.513, 2.905, -3.854], [-3.774, 5.086, -3.854], [-3.773, 0.726, -3.854], [-7.551, 2.906, -3.854], [-1.257, 5.086, -3.854], [-1.256, 0.726, -3.853], [-5.036, 2.907, -2.313], [-6.294, 5.088, -2.313], [-6.294, 0.727, -2.313], [-2.518, 2.907, -2.313], [-3.777, 5.088, -2.313], [-3.777, 0.727, -2.313], [-7.553, 2.907, -2.313], [-1.259, 5.088, -2.313], [-1.259, 0.727, -2.313], [-3.777, 3.634, -1.799], [-5.036, 5.814, -1.799], [-5.036, 1.454, -1.799], [-1.259, 3.634, -1.799], [-2.518, 5.814, -1.799], [-2.518, 1.454, -1.799], [-6.294, 3.634, -1.799], [-7.553, 5.814, -1.799], [-7.553, 1.454, -1.799], [-3.777, 3.634, -0.257], [-5.036, 5.814, -0.257], [-5.036, 1.454, -0.257], [-1.259, 3.634, -0.257], [-2.518, 5.814, -0.257], [-2.518, 1.454, -0.257], [-6.294, 3.634, -0.257], [-7.553, 5.814, -0.257], [-7.553, 1.454, -0.257], [-2.518, 4.361, 0.257], [-3.777, 6.541, 0.257], [-3.777, 2.18, 0.257], [-7.553, 4.361, 0.257], [-1.259, 6.541, 0.257], [-1.259, 2.18, 0.257], [-5.036, 4.361, 0.257], [-6.294, 6.541, 0.257], [-6.294, 2.18, 0.257], [-2.518, 4.361, 1.799], [-3.777, 6.541, 1.799], [-3.777, 2.18, 1.799], [-7.553, 4.361, 1.799], [-1.259, 6.541, 1.799], [-1.259, 2.18, 1.799], [-5.036, 4.361, 1.799], [-6.294, 6.541, 1.799], [-6.294, 2.18, 1.799], [-1.259, 5.088, 2.313], [-1.259, 0.727, 2.313], [-2.518, 2.907, 2.313], [-6.294, 5.088, 2.313], [-6.294, 0.727, 2.313], [-7.553, 2.907, 2.313], [-3.777, 5.088, 2.313], [-3.777, 0.727, 2.313], [-5.036, 2.907, 2.313], [-1.262, 5.09, 3.853], [-1.262, 0.729, 3.852], [-2.519, 2.91, 3.852], [-6.297, 5.089, 3.853], [-6.298, 0.727, 3.852], [-7.555, 2.909, 3.853], [-3.78, 5.092, 3.853], [-3.778, 0.729, 3.853], [-5.038, 2.908, 3.853], [-2.521, 5.817, 4.368], [-6.297, 3.636, 4.367], [-5.04, 5.818, 4.366], [-1.261, 3.637, 4.367], [-7.556, 1.455, 4.366], [-5.039, 1.454, 4.365], [-3.78, 3.638, 4.365], [-2.521, 1.457, 4.367], [-7.556, 5.815, 4.367], [-5.041, 5.819, 5.908], [-2.523, 5.818, 5.91], [-6.299, 3.64, 5.91], [-1.263, 3.637, 5.909], [-7.558, 5.818, 5.91], [-5.04, 1.458, 5.907], [-7.559, 1.458, 5.91], [-3.783, 3.64, 5.906], [-2.523, 1.46, 5.909], [-2.523, 4.363, 6.42], [-7.56, 0.004, 6.421], [-7.56, 4.365, 6.424], [-5.041, 4.367, 6.423], [-2.524, 0.006, 6.42], [-6.3, 6.547, 6.423], [-6.299, 2.185, 6.421], [-1.266, 2.184, 6.423], [-3.783, 2.186, 6.42], [-2.522, 4.367, 7.969], [-7.559, 4.363, 7.972], [-7.563, 0.005, 7.972], [-5.041, 4.367, 7.971], [-1.267, 2.186, 7.974], [-6.301, 2.187, 7.968], [-2.525, 0.006, 7.971], [-5.044, 0.006, 7.972], [-3.784, 2.184, 7.97], [-3.78, 5.093, 8.461], [-2.527, 2.915, 8.465], [-1.265, 5.091, 8.469], [-1.267, 0.734, 8.466], [-7.56, 2.91, 8.469], [-5.042, 2.914, 8.464], [-6.301, 5.093, 8.461], [-6.304, 0.734, 8.467], [-3.785, 0.731, 8.461], [-7.566, 2.91, 9.84], [-1.262, 5.091, 9.846], [-3.783, 5.092, 9.85], [-1.264, 0.732, 9.857], [-2.523, 2.911, 9.848], [-5.043, 2.916, 9.842], [-6.308, 0.735, 9.847], [-3.783, 0.736, 9.847], [-6.304, 5.097, 9.845], [-2.755, 4.36, 12.358], [-2.098, 1.121, 12.363], [-5.983, 3.696, 12.598], [-5.37, 0.434, 12.606], [-0.753, 3.094, 13.207], [-1.394, 6.353, 13.207], [-4.556, 5.699, 13.303], [-3.93, 2.422, 13.315], [-5.98, 1.977, 14.403], [-6.602, 5.248, 14.398], [-1.969, 4.565, 14.74], [-1.332, 1.298, 14.739], [-3.805, 0.749, 15.385], [-4.434, 4.02, 15.385], [-7.534, 3.329, 15.796], [-6.905, 0.054, 15.793], [-2.434, 2.754, 16.389], [-3.064, 6.026, 16.388], [-5.399, 2.103, 16.753], [-6.028, 5.373, 16.752], [-7.524, 1.615, 17.651], [-8.153, 4.885, 17.652], [-2.984, 0.942, 17.968], [-3.614, 4.214, 17.968], [-5.403, 0.395, 18.666], [-6.033, 3.666, 18.667], [-1.613, 2.953, 18.945], [-2.242, 6.223, 18.944], [-4.033, 2.405, 19.645], [-4.662, 5.675, 19.645], [-7.046, 1.732, 19.96], [-7.676, 5.004, 19.96], [-1.621, 1.243, 20.858], [-2.248, 4.516, 20.861], [-4.583, 0.594, 21.224], [-5.213, 3.862, 21.225], [-7.038, 0.019, 21.816], [-7.668, 3.292, 21.815]]}}, {"contact_face": "(021)", "contact_strains_percent": [-2.2, -6.3], "area_angstrom2": 49.4, "formula": "C180F18Si32Ti20", "electron_barrier_eV": 1.11, "hole_barrier_eV": 4.18, "interface_energy_J_per_m2": -4.03, "rough_electron_barriers_at_the_semiconductors_upper_and_lower_faces_from_the_field_in_its_middle_eV": [2.08, 0.14], "k_mesh": [4, 4, 1], "largest_force_eV_per_angstrom": 0.237, "relaxation_settled": true, "thickest_mixed_layer_angstrom": 0.0, "contact_atoms": 52, "contact_atoms_over_3.6_angstrom_from_the_semiconductors": 52, "structure_from_the_learned_potential": {"lattice_angstrom": [[-1.259, 6.541, 0.0], [-7.553, 0.0, 0.0], [1.96, 1.234, 38.589]], "species": ["Ti", "Ti", "Si", "Si", "Si", "Si", "Si", "Si", "Si", "Si", "Ti", "Ti", "Ti", "Ti", "F", "F", "F", "F", "F", "F", "F", "F", "F", "C", "C", "C", "C", "C", "C", "C", "C", "C", "C", "C", "C", "C", "C", "C", "C", "C", "C", "C", "C", "C", "C", "C", "C", "C", "C", "C", "C", "C", "C", "C", "C", "C", "C", "C", "C", "C", "C", "C", "C", "C", "C", "C", "C", "C", "C", "C", "C", "C", "C", "C", "C", "C", "C", "C", "C", "C", "C", "C", "C", "C", "C", "C", "C", "C", "C", "C", "C", "C", "C", "C", "C", "C", "C", "C", "C", "C", "C", "C", "C", "C", "C", "C", "C", "C", "C", "C", "C", "C", "C", "C", "C", "C", "C", "C", "C", "C", "C", "C", "C", "C", "C", "C", "C", "C", "C", "C", "C", "C", "C", "C", "C", "C", "C", "C", "C", "C", "C", "C", "C", "C", "C", "C", "C", "C", "C", "C", "C", "C", "C", "C", "C", "C", "C", "C", "C", "C", "C", "C", "C", "C", "C", "C", "C", "C", "C", "C", "C", "C", "C", "C", "C", "C", "C", "C", "C", "C", "C", "C", "C", "C", "C", "C", "C", "C", "C", "C", "C", "C", "C", "C", "C", "C", "C", "C", "C", "C", "C", "C", "C", "F", "F", "F", "F", "F", "F", "F", "F", "F", "Ti", "Ti", "Ti", "Ti", "Si", "Si", "Si", "Si", "Si", "Si", "Si", "Si", "Ti", "Ti", "Ti", "Ti", "Si", "Si", "Si", "Si", "Si", "Si", "Si", "Si", "Ti", "Ti", "Ti", "Ti", "Si", "Si", "Si", "Si", "Si", "Si", "Si", "Si", "Ti", "Ti"], "cartesian_positions_angstrom": [[-7.089, 0.829, -16.929], [-7.724, 4.101, -16.923], [-4.63, 1.379, -16.247], [-5.269, 4.648, -16.256], [-2.382, 5.312, -15.864], [-1.737, 2.034, -15.866], [-7.208, 2.499, -14.927], [-7.852, 5.806, -14.925], [-4.077, 3.197, -14.748], [-4.708, 6.448, -14.744], [-1.684, 3.778, -14.042], [-1.069, 0.498, -14.008], [-5.448, 1.202, -13.82], [-6.118, 4.451, -13.852], [-2.521, 4.385, -11.935], [-1.263, 2.179, -11.932], [-7.56, 4.373, -11.931], [-6.308, 2.196, -11.916], [-7.535, 0.017, -11.916], [-2.503, 0.004, -11.907], [-5.016, 4.359, -11.914], [-6.297, 6.516, -11.92], [-3.786, 2.171, -11.903], [-1.263, 2.186, -10.507], [-2.518, 4.365, -10.508], [-2.516, 0.005, -10.502], [-3.781, 2.178, -10.503], [-0.003, 0.005, -10.499], [-7.554, 4.364, -10.501], [-5.036, 4.364, -10.494], [-6.292, 2.183, -10.492], [-5.039, 0.007, -10.492], [-1.263, 5.091, -10.032], [-2.521, 2.91, -10.031], [-7.556, 2.911, -10.035], [-3.774, 5.096, -10.025], [-1.26, 0.731, -10.032], [-6.298, 5.091, -10.031], [-6.294, 0.732, -10.026], [-3.778, 0.731, -10.021], [-5.035, 2.906, -10.022], [-7.555, 2.909, -8.476], [-1.256, 5.09, -8.476], [-2.519, 2.908, -8.473], [-3.776, 5.091, -8.469], [-6.296, 0.727, -8.473], [-1.253, 0.732, -8.475], [-3.777, 0.729, -8.468], [-5.036, 2.909, -8.469], [-6.296, 5.088, -8.473], [-2.514, 5.816, -7.966], [-7.552, 1.459, -7.958], [-7.552, 5.816, -7.958], [-1.26, 3.637, -7.962], [-5.039, 5.814, -7.958], [-5.037, 1.456, -7.961], [-3.776, 3.636, -7.958], [-2.514, 1.454, -7.962], [-6.295, 3.638, -7.96], [-1.255, 3.634, -6.417], [-7.552, 1.456, -6.415], [-2.516, 5.814, -6.419], [-5.035, 5.817, -6.415], [-7.553, 5.813, -6.413], [-3.776, 3.638, -6.415], [-6.295, 3.638, -6.416], [-2.517, 1.457, -6.417], [-5.033, 1.453, -6.414], [-2.516, 4.362, -5.908], [-5.036, 4.364, -5.906], [-8.813, 6.543, -5.908], [-5.035, 0.001, -5.903], [-1.257, 2.181, -5.904], [-6.293, 2.181, -5.907], [-7.553, 4.36, -5.902], [-3.776, 2.183, -5.907], [-3.775, 6.542, -5.908], [-2.52, 4.359, -4.367], [-5.035, 4.364, -4.366], [-1.257, 2.182, -4.363], [-8.814, 6.541, -4.368], [-6.295, 2.18, -4.364], [-7.556, 4.359, -4.363], [-3.78, 6.542, -4.368], [-5.035, -0.001, -4.361], [-3.775, 2.181, -4.365], [-5.035, 2.909, -3.855], [-6.297, 5.085, -3.854], [-6.296, 0.727, -3.856], [-2.518, 2.908, -3.853], [-3.777, 5.089, -3.856], [-3.777, 0.729, -3.853], [-7.552, 2.908, -3.852], [-1.262, 5.087, -3.856], [-1.261, 0.726, -3.855], [-5.036, 2.907, -2.313], [-6.294, 5.088, -2.313], [-6.294, 0.727, -2.313], [-2.518, 2.907, -2.313], [-3.777, 5.088, -2.313], [-3.777, 0.727, -2.313], [-7.553, 2.907, -2.313], [-1.259, 5.088, -2.313], [-1.259, 0.727, -2.313], [-3.777, 3.634, -1.799], [-5.036, 5.814, -1.799], [-5.036, 1.454, -1.799], [-1.259, 3.634, -1.799], [-2.518, 5.814, -1.799], [-2.518, 1.454, -1.799], [-6.294, 3.634, -1.799], [-7.553, 5.814, -1.799], [-7.553, 1.454, -1.799], [-3.777, 3.634, -0.257], [-5.036, 5.814, -0.257], [-5.036, 1.454, -0.257], [-1.259, 3.634, -0.257], [-2.518, 5.814, -0.257], [-2.518, 1.454, -0.257], [-6.294, 3.634, -0.257], [-7.553, 5.814, -0.257], [-7.553, 1.454, -0.257], [-2.518, 4.361, 0.257], [-3.777, 6.541, 0.257], [-3.777, 2.18, 0.257], [-7.553, 4.361, 0.257], [-1.259, 6.541, 0.257], [-1.259, 2.18, 0.257], [-5.036, 4.361, 0.257], [-6.294, 6.541, 0.257], [-6.294, 2.18, 0.257], [-2.518, 4.361, 1.799], [-3.777, 6.541, 1.799], [-3.777, 2.18, 1.799], [-7.553, 4.361, 1.799], [-1.259, 6.541, 1.799], [-1.259, 2.18, 1.799], [-5.036, 4.361, 1.799], [-6.294, 6.541, 1.799], [-6.294, 2.18, 1.799], [-1.259, 5.088, 2.313], [-1.259, 0.727, 2.313], [-2.518, 2.907, 2.313], [-6.294, 5.088, 2.313], [-6.294, 0.727, 2.313], [-7.553, 2.907, 2.313], [-3.777, 5.088, 2.313], [-3.777, 0.727, 2.313], [-5.036, 2.907, 2.313], [-1.259, 5.091, 3.854], [-1.257, 0.73, 3.857], [-2.518, 2.91, 3.854], [-6.295, 5.089, 3.854], [-6.297, 0.727, 3.856], [-7.557, 2.909, 3.853], [-3.775, 5.089, 3.856], [-3.775, 0.726, 3.855], [-5.033, 2.905, 3.853], [-1.26, 3.637, 4.366], [-6.294, 3.634, 4.362], [-7.554, 5.816, 4.368], [-3.777, 3.636, 4.368], [-5.036, 5.814, 4.364], [-2.517, 5.818, 4.369], [-5.035, 1.45, 4.367], [-7.554, 1.458, 4.366], [-2.517, 1.455, 4.362], [-7.55, 5.813, 5.909], [-1.259, 3.634, 5.909], [-6.294, 3.635, 5.905], [-2.517, 1.457, 5.906], [-7.554, 1.458, 5.911], [-3.779, 3.632, 5.91], [-5.035, 1.454, 5.911], [-5.035, 5.816, 5.907], [-2.521, 5.819, 5.914], [-7.552, 4.359, 6.416], [-2.518, 4.361, 6.413], [-6.292, 2.182, 6.416], [-6.291, 6.54, 6.421], [-7.552, 0.003, 6.419], [-5.036, 4.363, 6.416], [-2.522, 0.004, 6.424], [-3.775, 2.18, 6.42], [-1.26, 2.182, 6.422], [-7.549, 4.365, 7.971], [-7.554, 0.001, 7.973], [-6.291, 2.185, 7.967], [-5.037, 4.363, 7.971], [-2.515, 4.362, 7.971], [-5.031, 0.003, 7.98], [-3.779, 6.539, 7.986], [-3.771, 2.183, 7.979], [-1.259, 2.185, 7.986], [-6.292, 0.728, 8.43], [-5.034, 2.911, 8.439], [-6.292, 5.089, 8.441], [-1.258, 5.09, 8.45], [-7.547, 2.911, 8.447], [-3.774, 5.081, 8.446], [-3.775, 0.732, 8.454], [-1.263, 0.729, 8.451], [-2.516, 2.915, 8.46], [-1.251, 5.095, 9.848], [-5.015, 2.913, 9.864], [-6.312, 0.744, 9.853], [-7.537, 2.916, 9.863], [-6.288, 5.089, 9.869], [-3.79, 5.098, 9.865], [-1.261, 0.713, 9.867], [-3.781, 0.721, 9.88], [-2.505, 2.904, 9.889], [-6.141, 3.546, 11.752], [-5.45, 0.274, 11.818], [-2.949, 4.24, 11.962], [-2.338, 0.962, 11.994], [-8.132, 4.838, 12.696], [-7.498, 1.54, 12.7], [-4.379, 2.252, 12.872], [-4.975, 5.465, 12.881], [-2.891, 5.977, 13.808], [-2.291, 2.699, 13.82], [-6.946, 3.361, 14.193], [-6.307, 0.092, 14.213], [-3.854, 0.641, 14.869], [-4.484, 3.91, 14.88], [-0.735, 1.349, 15.236], [-1.366, 4.617, 15.23], [-5.85, 1.908, 15.87], [-6.478, 5.172, 15.871], [-2.873, 2.565, 16.202], [-3.498, 5.836, 16.192], [-0.775, 3.054, 17.107], [-1.406, 6.322, 17.108], [-5.332, 3.718, 17.438], [-4.702, 0.446, 17.432], [-2.92, 4.265, 18.134], [-2.29, 0.992, 18.133], [-6.697, 1.708, 18.402], [-7.326, 4.98, 18.405], [-4.286, 2.255, 19.103], [-4.916, 5.527, 19.106], [-1.291, 2.921, 19.43], [-1.92, 6.193, 19.431], [-6.748, 3.408, 20.341], [-6.121, 0.14, 20.344], [-3.768, 4.066, 20.67], [-3.139, 0.799, 20.669], [-1.327, 4.625, 21.304], [-0.7, 1.356, 21.305]]}, "structure_relaxed_in_r2scan": {"lattice_angstrom": [[-1.259, 6.541, 0.0], [-7.553, 0.0, 0.0], [2.043, 1.199, 39.88]], "species": ["Ti", "Ti", "Si", "Si", "Si", "Si", "Si", "Si", "Si", "Si", "Ti", "Ti", "Ti", "Ti", "F", "F", "F", "F", "F", "F", "F", "F", "F", "C", "C", "C", "C", "C", "C", "C", "C", "C", "C", "C", "C", "C", "C", "C", "C", "C", "C", "C", "C", "C", "C", "C", "C", "C", "C", "C", "C", "C", "C", "C", "C", "C", "C", "C", "C", "C", "C", "C", "C", "C", "C", "C", "C", "C", "C", "C", "C", "C", "C", "C", "C", "C", "C", "C", "C", "C", "C", "C", "C", "C", "C", "C", "C", "C", "C", "C", "C", "C", "C", "C", "C", "C", "C", "C", "C", "C", "C", "C", "C", "C", "C", "C", "C", "C", "C", "C", "C", "C", "C", "C", "C", "C", "C", "C", "C", "C", "C", "C", "C", "C", "C", "C", "C", "C", "C", "C", "C", "C", "C", "C", "C", "C", "C", "C", "C", "C", "C", "C", "C", "C", "C", "C", "C", "C", "C", "C", "C", "C", "C", "C", "C", "C", "C", "C", "C", "C", "C", "C", "C", "C", "C", "C", "C", "C", "C", "C", "C", "C", "C", "C", "C", "C", "C", "C", "C", "C", "C", "C", "C", "C", "C", "C", "C", "C", "C", "C", "C", "C", "C", "C", "C", "C", "C", "C", "C", "C", "C", "C", "C", "F", "F", "F", "F", "F", "F", "F", "F", "F", "Ti", "Ti", "Ti", "Ti", "Si", "Si", "Si", "Si", "Si", "Si", "Si", "Si", "Ti", "Ti", "Ti", "Ti", "Si", "Si", "Si", "Si", "Si", "Si", "Si", "Si", "Ti", "Ti", "Ti", "Ti", "Si", "Si", "Si", "Si", "Si", "Si", "Si", "Si", "Ti", "Ti"], "cartesian_positions_angstrom": [[-7.099, 0.827, -17.63], [-7.727, 4.097, -17.631], [-4.63, 1.373, -16.989], [-5.258, 4.643, -16.991], [-2.35, 5.324, -16.653], [-1.722, 2.054, -16.643], [-7.238, 2.5, -15.543], [-7.858, 5.773, -15.559], [-4.061, 3.162, -15.45], [-4.691, 6.434, -15.447], [-1.746, 3.787, -14.848], [-1.11, 0.493, -14.848], [-5.417, 1.181, -14.621], [-6.044, 4.449, -14.625], [-2.524, 4.36, -11.905], [-1.273, 2.175, -11.901], [-7.552, 4.369, -11.902], [-6.294, 2.183, -11.905], [-7.546, -0.003, -11.902], [-2.517, 0.006, -11.898], [-5.035, 4.357, -11.908], [-6.296, 6.538, -11.904], [-3.772, 2.193, -11.901], [-1.26, 2.179, -10.526], [-2.518, 4.363, -10.527], [-2.52, 0.001, -10.526], [-3.776, 2.18, -10.527], [-0.004, 0.001, -10.528], [-7.554, 4.363, -10.527], [-5.035, 4.363, -10.527], [-6.294, 2.183, -10.525], [-5.035, 0.003, -10.526], [-1.26, 5.09, -10.03], [-2.517, 2.909, -10.035], [-7.555, 2.908, -10.028], [-3.777, 5.09, -10.032], [-1.261, 0.727, -10.029], [-6.294, 5.089, -10.033], [-6.297, 0.728, -10.034], [-3.777, 0.729, -10.028], [-5.035, 2.908, -10.034], [-7.552, 2.907, -8.477], [-1.257, 5.088, -8.479], [-2.518, 2.909, -8.485], [-3.776, 5.087, -8.48], [-6.293, 0.726, -8.482], [-1.258, 0.728, -8.48], [-3.776, 0.727, -8.479], [-5.036, 2.908, -8.483], [-6.295, 5.088, -8.48], [-2.517, 5.815, -7.969], [-7.551, 1.453, -7.968], [-7.552, 5.816, -7.967], [-1.259, 3.634, -7.968], [-5.036, 5.814, -7.969], [-5.036, 1.453, -7.968], [-3.777, 3.633, -7.969], [-2.517, 1.455, -7.969], [-6.293, 3.635, -7.967], [-1.259, 3.634, -6.425], [-7.553, 1.454, -6.424], [-2.518, 5.815, -6.426], [-5.034, 5.814, -6.426], [-7.553, 5.814, -6.424], [-3.777, 3.634, -6.427], [-6.294, 3.634, -6.425], [-2.517, 1.454, -6.426], [-5.034, 1.454, -6.425], [-2.518, 4.361, -5.912], [-5.035, 4.361, -5.911], [-8.812, 6.541, -5.912], [-5.034, -0.0, -5.911], [-1.258, 2.181, -5.912], [-6.293, 2.18, -5.912], [-7.553, 4.36, -5.911], [-3.776, 2.181, -5.911], [-3.776, 6.541, -5.911], [-2.518, 4.361, -4.369], [-5.035, 4.36, -4.369], [-1.259, 2.18, -4.37], [-8.812, 6.542, -4.37], [-6.295, 2.18, -4.369], [-7.553, 4.361, -4.369], [-3.777, 6.542, -4.37], [-5.035, -0.001, -4.368], [-3.776, 2.181, -4.37], [-5.036, 2.906, -3.856], [-6.294, 5.087, -3.856], [-6.294, 0.726, -3.857], [-2.517, 2.907, -3.856], [-3.777, 5.088, -3.856], [-3.777, 0.727, -3.856], [-7.554, 2.907, -3.856], [-1.259, 5.088, -3.856], [-1.259, 0.726, -3.856], [-5.036, 2.907, -2.313], [-6.294, 5.088, -2.313], [-6.294, 0.727, -2.313], [-2.518, 2.907, -2.313], [-3.777, 5.088, -2.313], [-3.777, 0.727, -2.313], [-7.553, 2.907, -2.313], [-1.259, 5.088, -2.313], [-1.259, 0.727, -2.313], [-3.777, 3.634, -1.799], [-5.036, 5.814, -1.799], [-5.036, 1.454, -1.799], [-1.259, 3.634, -1.799], [-2.518, 5.814, -1.799], [-2.518, 1.454, -1.799], [-6.294, 3.634, -1.799], [-7.553, 5.814, -1.799], [-7.553, 1.454, -1.799], [-3.777, 3.634, -0.257], [-5.036, 5.814, -0.257], [-5.036, 1.454, -0.257], [-1.259, 3.634, -0.257], [-2.518, 5.814, -0.257], [-2.518, 1.454, -0.257], [-6.294, 3.634, -0.257], [-7.553, 5.814, -0.257], [-7.553, 1.454, -0.257], [-2.518, 4.361, 0.257], [-3.777, 6.541, 0.257], [-3.777, 2.18, 0.257], [-7.553, 4.361, 0.257], [-1.259, 6.541, 0.257], [-1.259, 2.18, 0.257], [-5.036, 4.361, 0.257], [-6.294, 6.541, 0.257], [-6.294, 2.18, 0.257], [-2.518, 4.361, 1.799], [-3.777, 6.541, 1.799], [-3.777, 2.18, 1.799], [-7.553, 4.361, 1.799], [-1.259, 6.541, 1.799], [-1.259, 2.18, 1.799], [-5.036, 4.361, 1.799], [-6.294, 6.541, 1.799], [-6.294, 2.18, 1.799], [-1.259, 5.088, 2.313], [-1.259, 0.727, 2.313], [-2.518, 2.907, 2.313], [-6.294, 5.088, 2.313], [-6.294, 0.727, 2.313], [-7.553, 2.907, 2.313], [-3.777, 5.088, 2.313], [-3.777, 0.727, 2.313], [-5.036, 2.907, 2.313], [-1.258, 5.089, 3.856], [-1.26, 0.727, 3.859], [-2.518, 2.905, 3.85], [-6.296, 5.088, 3.857], [-6.296, 0.728, 3.857], [-7.554, 2.908, 3.856], [-3.776, 5.088, 3.856], [-3.777, 0.726, 3.856], [-5.035, 2.908, 3.852], [-1.264, 3.632, 4.367], [-6.293, 3.632, 4.371], [-7.555, 5.817, 4.371], [-3.773, 3.632, 4.366], [-5.035, 5.814, 4.372], [-2.517, 5.815, 4.372], [-5.036, 1.458, 4.367], [-7.554, 1.454, 4.372], [-2.52, 1.453, 4.37], [-7.551, 5.812, 5.913], [-1.26, 3.636, 5.907], [-6.295, 3.633, 5.913], [-2.518, 1.453, 5.918], [-7.555, 1.455, 5.919], [-3.775, 3.632, 5.906], [-5.035, 1.456, 5.907], [-5.037, 5.812, 5.914], [-2.519, 5.816, 5.918], [-7.56, 4.354, 6.419], [-2.518, 4.36, 6.423], [-6.293, 2.179, 6.425], [-6.293, 6.552, 6.419], [-7.55, -0.0, 6.425], [-5.026, 4.354, 6.418], [-2.522, -0.002, 6.427], [-3.778, 2.181, 6.424], [-1.26, 2.184, 6.426], [-7.518, 4.381, 7.98], [-7.549, -0.003, 7.984], [-6.293, 2.181, 7.986], [-5.068, 4.383, 7.983], [-2.518, 4.363, 7.982], [-5.036, -0.038, 7.984], [-3.781, 6.539, 7.986], [-3.784, 2.183, 7.986], [-1.257, 2.185, 7.985], [-6.284, 0.716, 8.469], [-5.046, 2.924, 8.471], [-6.294, 5.088, 8.439], [-1.245, 5.084, 8.47], [-7.547, 2.922, 8.469], [-3.788, 5.084, 8.472], [-3.786, 0.719, 8.47], [-1.259, 0.728, 8.472], [-2.519, 2.909, 8.471], [-1.248, 5.084, 9.849], [-5.045, 2.927, 9.863], [-6.288, 0.718, 9.866], [-7.547, 2.916, 9.852], [-6.378, 5.131, 11.029], [-3.797, 5.092, 9.864], [-1.261, 0.732, 9.866], [-3.779, 0.714, 9.859], [-2.517, 2.904, 9.865], [-6.178, 3.66, 12.314], [-5.519, 0.055, 12.294], [-2.971, 4.253, 12.567], [-2.28, 0.865, 12.581], [-8.225, 4.766, 13.326], [-7.497, 1.542, 13.156], [-4.371, 2.177, 13.231], [-4.967, 5.476, 13.488], [-2.881, 5.93, 14.429], [-2.323, 2.642, 14.363], [-6.927, 3.303, 14.752], [-6.308, 0.062, 14.744], [-3.832, 0.617, 15.417], [-4.455, 3.855, 15.411], [-0.729, 1.311, 15.791], [-1.357, 4.561, 15.827], [-5.838, 1.86, 16.409], [-6.462, 5.135, 16.404], [-2.852, 2.521, 16.761], [-3.495, 5.794, 16.772], [-0.739, 3.003, 17.672], [-1.37, 6.285, 17.666], [-5.285, 3.678, 17.985], [-4.654, 0.408, 17.985], [-2.864, 4.224, 18.683], [-2.237, 0.957, 18.686], [-6.655, 1.669, 18.964], [-7.287, 4.94, 18.962], [-4.235, 2.218, 19.662], [-4.864, 5.487, 19.665], [-1.225, 2.888, 19.982], [-1.852, 6.16, 19.978], [-6.651, 3.378, 20.881], [-6.019, 0.108, 20.878], [-3.685, 4.029, 21.243], [-3.056, 0.76, 21.243], [-1.23, 4.603, 21.838], [-0.6, 1.333, 21.84]]}}, {"contact_face": "(110)", "contact_strains_percent": [5.9, -6.3], "area_angstrom2": 49.4, "formula": "C180F18Si32Ti18", "electron_barrier_eV": 2.51, "hole_barrier_eV": 2.79, "interface_energy_J_per_m2": -4.8, "k_mesh": [4, 4, 1], "largest_force_eV_per_angstrom": 0.206, "relaxation_settled": true, "thickest_mixed_layer_angstrom": 0.0, "contact_atoms": 50, "contact_atoms_over_3.6_angstrom_from_the_semiconductors": 50, "structure_from_the_learned_potential": {"lattice_angstrom": [[7.553, 0.0, 0.0], [-3.777, 6.541, 0.0], [3.136, -3.172, 39.022]], "species": ["Si", "Si", "Si", "Si", "Si", "Si", "Si", "Si", "Ti", "Ti", "Ti", "F", "F", "F", "F", "F", "F", "F", "F", "F", "C", "C", "C", "C", "C", "C", "C", "C", "C", "C", "C", "C", "C", "C", "C", "C", "C", "C", "C", "C", "C", "C", "C", "C", "C", "C", "C", "C", "C", "C", "C", "C", "C", "C", "C", "C", "C", "C", "C", "C", "C", "C", "C", "C", "C", "C", "C", "C", "C", "C", "C", "C", "C", "C", "C", "C", "C", "C", "C", "C", "C", "C", "C", "C", "C", "C", "C", "C", "C", "C", "C", "C", "C", "C", "C", "C", "C", "C", "C", "C", "C", "C", "C", "C", "C", "C", "C", "C", "C", "C", "C", "C", "C", "C", "C", "C", "C", "C", "C", "C", "C", "C", "C", "C", "C", "C", "C", "C", "C", "C", "C", "C", "C", "C", "C", "C", "C", "C", "C", "C", "C", "C", "C", "C", "C", "C", "C", "C", "C", "C", "C", "C", "C", "C", "C", "C", "C", "C", "C", "C", "C", "C", "C", "C", "C", "C", "C", "C", "C", "C", "C", "C", "C", "C", "C", "C", "C", "C", "C", "C", "C", "C", "C", "C", "C", "C", "C", "C", "C", "C", "C", "C", "C", "C", "C", "C", "C", "C", "C", "C", "F", "F", "F", "F", "F", "F", "F", "F", "F", "Ti", "Ti", "Ti", "Si", "Si", "Si", "Si", "Si", "Si", "Si", "Si", "Ti", "Ti", "Ti", "Ti", "Si", "Si", "Si", "Si", "Si", "Si", "Si", "Si", "Ti", "Ti", "Ti", "Ti", "Si", "Si", "Si", "Si", "Si", "Si", "Si", "Si", "Ti", "Ti", "Ti", "Ti"], "cartesian_positions_angstrom": [[3.147, 6.297, -16.287], [-0.622, 6.296, -16.285], [1.262, 2.151, -15.617], [5.041, 2.055, -15.546], [-0.72, 3.62, -15.109], [3.245, 3.617, -15.11], [-2.515, 5.867, -14.72], [1.265, 5.939, -14.695], [-0.548, 1.144, -14.109], [3.078, 1.142, -14.11], [1.264, 3.695, -13.565], [3.773, 2.184, -11.927], [6.301, 2.19, -11.924], [1.256, 2.176, -11.914], [2.534, 4.382, -11.914], [-0.006, 4.374, -11.913], [0.002, 0.005, -11.912], [2.531, 0.004, -11.911], [-2.518, 4.366, -11.9], [5.039, 0.013, -11.876], [-2.518, 4.367, -10.519], [3.778, 2.179, -10.512], [6.295, 2.18, -10.506], [-0.003, 0.006, -10.505], [2.525, 0.007, -10.502], [0.003, 4.366, -10.484], [2.518, 4.367, -10.484], [5.036, 0.008, -10.49], [1.258, 2.19, -10.477], [5.033, 2.912, -10.029], [3.781, 5.094, -10.022], [-0.003, 2.912, -10.021], [-1.262, 5.092, -10.022], [2.523, 2.911, -10.023], [1.261, 0.73, -10.024], [6.293, 0.73, -10.015], [3.779, 0.732, -10.011], [1.261, 5.098, -10.013], [5.038, 2.911, -8.473], [6.296, 0.734, -8.466], [-1.257, 5.092, -8.472], [3.78, 5.093, -8.471], [-0.0, 2.915, -8.472], [2.52, 2.912, -8.466], [1.265, 0.732, -8.468], [3.778, 0.732, -8.464], [1.258, 5.093, -8.465], [3.78, 3.641, -7.961], [-1.258, 3.637, -7.961], [-2.515, 5.817, -7.958], [0.003, 1.462, -7.957], [5.037, 1.459, -7.953], [2.522, 1.459, -7.952], [-0.002, 5.817, -7.956], [1.258, 3.638, -7.956], [2.521, 5.817, -7.955], [3.779, 3.637, -6.416], [-2.514, 5.82, -6.414], [5.037, 1.459, -6.412], [2.52, 5.817, -6.41], [1.26, 3.637, -6.415], [0.005, 1.46, -6.412], [-1.257, 3.638, -6.418], [0.0, 5.818, -6.414], [2.519, 1.46, -6.411], [1.263, 2.186, -5.903], [7.558, 0.006, -5.907], [-1.256, 6.548, -5.906], [5.035, 0.004, -5.907], [2.519, 4.362, -5.904], [-2.515, 4.364, -5.909], [6.297, 2.187, -5.907], [0.0, 4.363, -5.907], [3.78, 2.187, -5.904], [1.261, 2.183, -4.361], [-1.258, 2.183, -4.364], [-1.259, 6.542, -4.364], [7.552, 0.001, -4.364], [1.26, 6.542, -4.363], [0.001, 4.363, -4.364], [2.518, 4.362, -4.36], [-2.518, 4.362, -4.363], [3.778, 2.184, -4.361], [5.04, 2.909, -3.853], [3.777, 5.09, -3.856], [6.296, 0.729, -3.855], [0.001, 2.909, -3.855], [-1.259, 5.089, -3.853], [1.258, 0.728, -3.856], [2.518, 2.91, -3.852], [1.26, 5.09, -3.852], [3.778, 0.729, -3.853], [5.036, 2.907, -2.313], [3.777, 5.088, -2.313], [6.294, 0.727, -2.313], [0.0, 2.907, -2.313], [-1.259, 5.088, -2.313], [1.259, 0.727, -2.313], [2.518, 2.907, -2.313], [1.259, 5.088, -2.313], [3.777, 0.727, -2.313], [-1.259, 3.634, -1.799], [-2.518, 5.814, -1.799], [0.0, 1.454, -1.799], [1.259, 3.634, -1.799], [0.0, 5.814, -1.799], [2.518, 1.454, -1.799], [3.777, 3.634, -1.799], [2.518, 5.814, -1.799], [5.036, 1.454, -1.799], [-1.259, 3.634, -0.257], [-2.518, 5.814, -0.257], [0.0, 1.454, -0.257], [1.259, 3.634, -0.257], [0.0, 5.814, -0.257], [2.518, 1.454, -0.257], [3.777, 3.634, -0.257], [2.518, 5.814, -0.257], [5.036, 1.454, -0.257], [0.0, 4.361, 0.257], [-1.259, 6.541, 0.257], [1.259, 2.18, 0.257], [2.518, 4.361, 0.257], [1.259, 6.541, 0.257], [3.777, 2.18, 0.257], [5.036, 4.361, 0.257], [0.0, 0.0, 0.257], [-1.259, 2.18, 0.257], [0.0, 4.361, 1.799], [-1.259, 6.541, 1.799], [1.259, 2.18, 1.799], [2.518, 4.361, 1.799], [1.259, 6.541, 1.799], [3.777, 2.18, 1.799], [5.036, 4.361, 1.799], [0.0, 0.0, 1.799], [-1.259, 2.18, 1.799], [1.259, 5.088, 2.313], [3.777, 0.727, 2.313], [2.518, 2.907, 2.313], [3.777, 5.088, 2.313], [6.294, 0.727, 2.313], [5.036, 2.907, 2.313], [-1.259, 5.088, 2.313], [1.259, 0.727, 2.313], [0.0, 2.907, 2.313], [1.255, 5.087, 3.852], [3.775, 0.728, 3.856], [2.514, 2.903, 3.853], [3.772, 5.086, 3.856], [6.294, 0.728, 3.858], [5.033, 2.907, 3.854], [-1.264, 5.087, 3.85], [1.252, 0.728, 3.853], [-0.006, 2.902, 3.851], [1.255, 3.63, 4.36], [2.513, 5.813, 4.364], [-0.005, 5.813, 4.362], [5.035, 1.453, 4.368], [2.514, 1.451, 4.361], [-1.259, 3.633, 4.362], [-0.003, 1.453, 4.368], [-2.521, 5.815, 4.363], [3.77, 3.63, 4.36], [1.255, 3.632, 5.907], [-1.264, 3.632, 5.903], [2.511, 1.453, 5.905], [-0.005, 5.815, 5.909], [5.032, 1.45, 5.914], [2.514, 5.811, 5.913], [-2.521, 5.81, 5.906], [-0.005, 1.454, 5.913], [3.771, 3.627, 5.906], [2.517, 4.358, 6.418], [-0.005, 4.359, 6.416], [-2.524, 4.354, 6.414], [-1.264, 6.541, 6.413], [3.773, 2.175, 6.415], [1.256, 2.179, 6.419], [1.256, 6.538, 6.422], [-1.266, 2.179, 6.422], [3.774, 6.54, 6.418], [-2.526, 4.355, 7.963], [-0.003, 4.358, 7.965], [2.511, 4.362, 7.977], [-1.265, 6.541, 7.962], [3.777, 2.178, 7.972], [1.257, 6.538, 7.978], [1.251, 2.181, 7.973], [3.77, 6.542, 7.975], [-1.263, 2.181, 7.982], [2.513, 2.9, 8.436], [3.767, 0.726, 8.439], [1.26, 0.728, 8.438], [1.247, 5.082, 8.462], [5.03, 2.908, 8.46], [-1.264, 5.085, 8.436], [-0.004, 2.912, 8.459], [3.776, 5.083, 8.462], [6.286, 0.73, 8.476], [-1.265, 5.083, 9.833], [1.246, 5.075, 9.863], [6.296, 0.726, 9.858], [3.77, 5.09, 9.867], [2.511, 2.912, 9.87], [0.004, 2.905, 9.874], [1.252, 0.725, 9.863], [3.782, 0.714, 9.865], [5.016, 2.91, 9.872], [2.51, 1.388, 11.525], [0.692, 3.932, 12.071], [4.323, 3.934, 12.071], [-1.265, 5.686, 12.651], [2.51, 5.755, 12.671], [4.496, 1.459, 13.065], [0.527, 1.461, 13.069], [-1.268, 3.021, 13.504], [2.51, 2.93, 13.578], [4.398, 5.328, 14.244], [0.618, 5.327, 14.246], [2.508, 0.599, 14.77], [6.285, 0.596, 14.806], [4.419, 3.031, 15.41], [0.6, 3.032, 15.413], [2.509, 4.81, 15.952], [-1.267, 4.825, 15.946], [0.626, 0.667, 16.606], [4.389, 0.667, 16.602], [6.284, 2.114, 17.002], [2.507, 2.121, 16.986], [0.616, 4.472, 17.642], [4.399, 4.472, 17.641], [-1.266, 6.266, 18.148], [2.504, 6.261, 18.141], [4.394, 2.181, 18.832], [0.624, 2.185, 18.838], [2.512, 3.978, 19.338], [-1.27, 3.979, 19.339], [-3.158, 6.337, 19.98], [0.619, 6.331, 19.993], [6.278, 1.242, 20.374], [2.514, 1.242, 20.378], [0.62, 3.64, 21.027], [4.396, 3.627, 21.033], [-1.288, 5.416, 21.569], [2.526, 5.416, 21.567], [4.399, 1.308, 22.208], [0.621, 1.31, 22.175]]}, "structure_relaxed_in_r2scan": {"lattice_angstrom": [[7.553, 0.0, 0.0], [-3.777, 6.541, 0.0], [3.114, -3.688, 39.662]], "species": ["Si", "Si", "Si", "Si", "Si", "Si", "Si", "Si", "Ti", "Ti", "Ti", "F", "F", "F", "F", "F", "F", "F", "F", "F", "C", "C", "C", "C", "C", "C", "C", "C", "C", "C", "C", "C", "C", "C", "C", "C", "C", "C", "C", "C", "C", "C", "C", "C", "C", "C", "C", "C", "C", "C", "C", "C", "C", "C", "C", "C", "C", "C", "C", "C", "C", "C", "C", "C", "C", "C", "C", "C", "C", "C", "C", "C", "C", "C", "C", "C", "C", "C", "C", "C", "C", "C", "C", "C", "C", "C", "C", "C", "C", "C", "C", "C", "C", "C", "C", "C", "C", "C", "C", "C", "C", "C", "C", "C", "C", "C", "C", "C", "C", "C", "C", "C", "C", "C", "C", "C", "C", "C", "C", "C", "C", "C", "C", "C", "C", "C", "C", "C", "C", "C", "C", "C", "C", "C", "C", "C", "C", "C", "C", "C", "C", "C", "C", "C", "C", "C", "C", "C", "C", "C", "C", "C", "C", "C", "C", "C", "C", "C", "C", "C", "C", "C", "C", "C", "C", "C", "C", "C", "C", "C", "C", "C", "C", "C", "C", "C", "C", "C", "C", "C", "C", "C", "C", "C", "C", "C", "C", "C", "C", "C", "C", "C", "C", "C", "C", "C", "C", "C", "C", "C", "F", "F", "F", "F", "F", "F", "F", "F", "F", "Ti", "Ti", "Ti", "Si", "Si", "Si", "Si", "Si", "Si", "Si", "Si", "Ti", "Ti", "Ti", "Ti", "Si", "Si", "Si", "Si", "Si", "Si", "Si", "Si", "Ti", "Ti", "Ti", "Ti", "Si", "Si", "Si", "Si", "Si", "Si", "Si", "Si", "Ti", "Ti", "Ti", "Ti"], "cartesian_positions_angstrom": [[3.149, 6.611, -16.576], [-0.61, 6.604, -16.574], [1.261, 2.466, -16.082], [5.043, 2.329, -15.785], [-0.714, 3.935, -15.452], [3.194, 3.907, -15.434], [-2.524, 6.082, -15.04], [1.269, 6.272, -14.923], [-0.358, 1.496, -14.414], [2.897, 1.467, -14.415], [1.212, 3.895, -13.888], [3.757, 2.175, -11.926], [6.316, 2.176, -11.925], [1.291, 2.006, -13.156], [2.508, 4.343, -11.937], [0.013, 4.342, -11.937], [0.003, 0.006, -11.913], [2.519, 0.006, -11.908], [-2.526, 4.358, -11.913], [5.034, 0.003, -11.89], [-2.522, 4.358, -10.539], [3.764, 2.183, -10.524], [6.308, 2.178, -10.523], [0.008, 0.008, -10.53], [2.507, 0.004, -10.526], [0.004, 4.344, -10.514], [2.513, 4.344, -10.521], [5.034, 0.001, -10.511], [1.256, 2.183, -10.508], [5.037, 2.905, -10.044], [3.773, 5.088, -10.046], [0.028, 2.888, -10.037], [-1.261, 5.082, -10.042], [2.486, 2.889, -10.041], [1.258, 0.76, -10.042], [6.299, 0.726, -10.03], [3.77, 0.73, -10.033], [1.26, 5.082, -10.036], [5.037, 2.906, -8.482], [6.295, 0.728, -8.478], [-1.26, 5.084, -8.48], [3.778, 5.084, -8.484], [-0.008, 2.909, -8.474], [2.526, 2.91, -8.478], [1.26, 0.717, -8.48], [3.774, 0.726, -8.48], [1.258, 5.085, -8.478], [3.778, 3.633, -7.966], [-1.259, 3.632, -7.962], [-2.519, 5.814, -7.966], [0.002, 1.451, -7.966], [5.034, 1.454, -7.97], [2.517, 1.454, -7.968], [-0.003, 5.813, -7.97], [1.259, 3.632, -7.967], [2.52, 5.814, -7.974], [3.781, 3.635, -6.425], [-2.517, 5.809, -6.423], [5.035, 1.452, -6.426], [2.516, 5.813, -6.43], [1.26, 3.636, -6.424], [-0.002, 1.451, -6.423], [-1.263, 3.635, -6.42], [0.001, 5.813, -6.426], [2.52, 1.453, -6.425], [1.259, 2.181, -5.917], [7.552, -0.004, -5.912], [-1.259, 6.54, -5.912], [5.035, -0.001, -5.91], [2.521, 4.361, -5.911], [-2.519, 4.36, -5.901], [6.293, 2.18, -5.909], [-0.002, 4.36, -5.909], [3.778, 2.182, -5.911], [1.26, 2.179, -4.375], [-1.26, 2.18, -4.367], [-1.259, 6.541, -4.37], [7.554, -0.0, -4.37], [1.258, 6.541, -4.367], [-0.001, 4.36, -4.366], [2.518, 4.36, -4.368], [-2.518, 4.36, -4.362], [3.776, 2.18, -4.369], [5.034, 2.905, -3.854], [3.776, 5.089, -3.854], [6.294, 0.727, -3.858], [0.001, 2.905, -3.856], [-1.26, 5.09, -3.854], [1.259, 0.728, -3.856], [2.516, 2.906, -3.856], [1.258, 5.088, -3.857], [3.775, 0.728, -3.856], [5.036, 2.907, -2.313], [3.777, 5.088, -2.313], [6.294, 0.727, -2.313], [0.0, 2.907, -2.313], [-1.259, 5.088, -2.313], [1.259, 0.727, -2.313], [2.518, 2.907, -2.313], [1.259, 5.088, -2.313], [3.777, 0.727, -2.313], [-1.259, 3.634, -1.799], [-2.518, 5.814, -1.799], [0.0, 1.454, -1.799], [1.259, 3.634, -1.799], [0.0, 5.814, -1.799], [2.518, 1.454, -1.799], [3.777, 3.634, -1.799], [2.518, 5.814, -1.799], [5.036, 1.454, -1.799], [-1.259, 3.634, -0.257], [-2.518, 5.814, -0.257], [0.0, 1.454, -0.257], [1.259, 3.634, -0.257], [0.0, 5.814, -0.257], [2.518, 1.454, -0.257], [3.777, 3.634, -0.257], [2.518, 5.814, -0.257], [5.036, 1.454, -0.257], [0.0, 4.361, 0.257], [-1.259, 6.541, 0.257], [1.259, 2.18, 0.257], [2.518, 4.361, 0.257], [1.259, 6.541, 0.257], [3.777, 2.18, 0.257], [5.036, 4.361, 0.257], [0.0, 0.0, 0.257], [-1.259, 2.18, 0.257], [0.0, 4.361, 1.799], [-1.259, 6.541, 1.799], [1.259, 2.18, 1.799], [2.518, 4.361, 1.799], [1.259, 6.541, 1.799], [3.777, 2.18, 1.799], [5.036, 4.361, 1.799], [0.0, 0.0, 1.799], [-1.259, 2.18, 1.799], [1.259, 5.088, 2.313], [3.777, 0.727, 2.313], [2.518, 2.907, 2.313], [3.777, 5.088, 2.313], [6.294, 0.727, 2.313], [5.036, 2.907, 2.313], [-1.259, 5.088, 2.313], [1.259, 0.727, 2.313], [0.0, 2.907, 2.313], [1.261, 5.086, 3.855], [3.776, 0.726, 3.855], [2.517, 2.906, 3.856], [3.777, 5.087, 3.855], [6.295, 0.726, 3.85], [5.035, 2.908, 3.854], [-1.26, 5.086, 3.855], [1.259, 0.726, 3.855], [0.002, 2.905, 3.855], [1.259, 3.634, 4.369], [2.518, 5.817, 4.368], [0.0, 5.813, 4.367], [5.038, 1.452, 4.365], [2.517, 1.454, 4.367], [-1.258, 3.632, 4.368], [-0.002, 1.451, 4.367], [-2.518, 5.815, 4.371], [3.775, 3.634, 4.368], [1.262, 3.634, 5.911], [-1.258, 3.632, 5.912], [2.518, 1.455, 5.909], [0.002, 5.815, 5.911], [5.035, 1.454, 5.906], [2.519, 5.815, 5.911], [-2.518, 5.814, 5.916], [-0.001, 1.453, 5.908], [3.776, 3.636, 5.91], [2.518, 4.37, 6.426], [0.002, 4.359, 6.42], [-2.518, 4.358, 6.422], [-1.257, 6.544, 6.422], [3.785, 2.178, 6.418], [1.25, 2.176, 6.419], [1.26, 6.544, 6.423], [-1.26, 2.18, 6.424], [3.777, 6.543, 6.427], [-2.52, 4.36, 7.973], [0.005, 4.36, 7.97], [2.518, 4.327, 7.988], [-1.259, 6.546, 7.978], [3.746, 2.2, 7.981], [1.26, 6.545, 7.982], [1.291, 2.201, 7.982], [3.779, 6.542, 7.986], [-1.258, 2.184, 7.984], [2.518, 2.904, 8.459], [3.773, 0.742, 8.458], [1.264, 0.744, 8.462], [1.265, 5.083, 8.466], [5.023, 2.906, 8.466], [-1.257, 5.085, 8.457], [0.013, 2.907, 8.465], [3.772, 5.08, 8.468], [6.296, 0.731, 8.476], [-1.262, 5.092, 9.836], [1.258, 5.089, 9.852], [6.3, 0.736, 9.848], [3.78, 5.087, 9.854], [2.488, 3.16, 11.103], [0.016, 2.909, 9.864], [1.269, 0.745, 9.876], [3.768, 0.744, 9.876], [5.022, 2.906, 9.866], [2.566, 1.27, 11.818], [0.88, 3.707, 12.347], [4.133, 3.678, 12.346], [-1.27, 5.442, 12.857], [2.524, 5.632, 12.972], [4.488, 1.24, 13.385], [0.584, 1.267, 13.367], [-1.267, 2.843, 13.717], [2.515, 2.709, 14.014], [4.404, 5.105, 14.509], [0.609, 5.112, 14.506], [2.526, 0.358, 15.078], [6.307, 0.392, 15.112], [4.441, 2.819, 15.712], [0.585, 2.817, 15.712], [2.514, 4.6, 16.256], [-1.257, 4.615, 16.244], [0.633, 0.429, 16.9], [4.397, 0.436, 16.902], [6.278, 1.907, 17.299], [2.498, 1.906, 17.288], [0.603, 4.263, 17.948], [4.381, 4.261, 17.941], [-1.273, 6.056, 18.463], [2.504, 6.052, 18.461], [4.386, 1.975, 19.13], [0.609, 1.979, 19.132], [2.51, 3.768, 19.646], [-1.268, 3.77, 19.652], [-3.165, 6.124, 20.294], [0.615, 6.125, 20.305], [6.256, 1.06, 20.693], [2.493, 1.053, 20.692], [0.599, 3.43, 21.338], [4.37, 3.414, 21.35], [-1.329, 5.211, 21.882], [2.529, 5.213, 21.882], [4.364, 1.129, 22.516], [0.583, 1.096, 22.48]]}}, {"contact_face": "(110)", "contact_strains_percent": [5.9, -6.3], "area_angstrom2": 49.4, "formula": "C180F18Si32Ti18", "electron_barrier_eV": 0.93, "hole_barrier_eV": 4.36, "interface_energy_J_per_m2": -4.28, "rough_electron_barriers_at_the_semiconductors_upper_and_lower_faces_from_the_field_in_its_middle_eV": [-0.06, 1.93], "k_mesh": [4, 4, 1], "largest_force_eV_per_angstrom": 0.318, "relaxation_settled": true, "thickest_mixed_layer_angstrom": 0.0, "contact_atoms": 50, "contact_atoms_over_3.6_angstrom_from_the_semiconductors": 50, "structure_from_the_learned_potential": {"lattice_angstrom": [[7.553, 0.0, 0.0], [-3.777, 6.541, 0.0], [-0.846, -0.264, 39.066]], "species": ["Si", "Si", "Si", "Si", "Si", "Si", "Si", "Si", "Ti", "Ti", "Ti", "F", "F", "F", "F", "F", "F", "F", "F", "F", "C", "C", "C", "C", "C", "C", "C", "C", "C", "C", "C", "C", "C", "C", "C", "C", "C", "C", "C", "C", "C", "C", "C", "C", "C", "C", "C", "C", "C", "C", "C", "C", "C", "C", "C", "C", "C", "C", "C", "C", "C", "C", "C", "C", "C", "C", "C", "C", "C", "C", "C", "C", "C", "C", "C", "C", "C", "C", "C", "C", "C", "C", "C", "C", "C", "C", "C", "C", "C", "C", "C", "C", "C", "C", "C", "C", "C", "C", "C", "C", "C", "C", "C", "C", "C", "C", "C", "C", "C", "C", "C", "C", "C", "C", "C", "C", "C", "C", "C", "C", "C", "C", "C", "C", "C", "C", "C", "C", "C", "C", "C", "C", "C", "C", "C", "C", "C", "C", "C", "C", "C", "C", "C", "C", "C", "C", "C", "C", "C", "C", "C", "C", "C", "C", "C", "C", "C", "C", "C", "C", "C", "C", "C", "C", "C", "C", "C", "C", "C", "C", "C", "C", "C", "C", "C", "C", "C", "C", "C", "C", "C", "C", "C", "C", "C", "C", "C", "C", "C", "C", "C", "C", "C", "C", "C", "C", "C", "C", "C", "C", "F", "F", "F", "F", "F", "F", "F", "F", "F", "Ti", "Ti", "Ti", "Si", "Si", "Si", "Si", "Si", "Si", "Si", "Si", "Ti", "Ti", "Ti", "Ti", "Si", "Si", "Si", "Si", "Si", "Si", "Si", "Si", "Ti", "Ti", "Ti", "Ti", "Si", "Si", "Si", "Si", "Si", "Si", "Si", "Si", "Ti", "Ti", "Ti", "Ti"], "cartesian_positions_angstrom": [[3.056, 4.793, -16.286], [1.164, 1.513, -16.285], [0.032, 4.349, -15.612], [5.773, 1.035, -15.541], [3.526, 0.258, -15.105], [5.321, 3.368, -15.103], [2.467, 2.947, -14.719], [-3.242, 6.245, -14.69], [1.814, 5.419, -14.109], [-0.004, 2.27, -14.107], [-1.301, 5.119, -13.562], [6.3, 2.182, -11.919], [5.03, -0.004, -11.927], [0.02, 4.347, -11.908], [5.02, 4.348, -11.913], [3.78, 2.182, -11.894], [2.52, 0.018, -11.908], [2.508, 4.373, -11.911], [1.242, 2.186, -11.907], [3.771, 6.549, -11.877], [3.77, 2.179, -10.518], [6.29, 2.179, -10.508], [1.254, 6.542, -10.513], [2.511, 4.368, -10.506], [1.249, 2.181, -10.503], [3.772, 6.543, -10.497], [5.031, 4.361, -10.487], [2.514, 0.003, -10.483], [-0.004, 4.364, -10.474], [6.289, 0.726, -10.025], [3.773, 0.73, -10.019], [5.028, 2.904, -10.024], [2.512, 2.907, -10.025], [-0.011, 2.903, -10.02], [-1.265, 5.09, -10.017], [3.77, 5.093, -10.016], [1.25, 0.729, -10.014], [1.256, 5.096, -10.018], [6.289, 0.73, -8.472], [3.77, 0.726, -8.468], [5.033, 2.911, -8.47], [2.512, 2.908, -8.468], [3.774, 5.087, -8.465], [-0.003, 2.911, -8.465], [1.258, 0.728, -8.465], [-1.262, 5.089, -8.462], [1.253, 5.09, -8.467], [5.03, 1.455, -7.96], [3.771, 3.635, -7.956], [-1.264, 3.635, -7.954], [-0.002, 5.817, -7.955], [-0.002, 1.456, -7.957], [2.512, 5.816, -7.957], [2.513, 1.456, -7.954], [-2.522, 5.815, -7.952], [1.256, 3.637, -7.955], [5.03, 1.455, -6.415], [3.773, 3.634, -6.412], [-0.003, 1.457, -6.415], [2.515, 5.815, -6.412], [2.513, 1.456, -6.413], [-2.521, 5.815, -6.41], [-1.265, 3.633, -6.412], [-0.004, 5.816, -6.413], [1.256, 3.634, -6.414], [2.513, 4.361, -5.903], [3.772, 2.182, -5.904], [-1.264, 2.18, -5.906], [1.256, 2.181, -5.906], [-3.779, 6.546, -5.906], [5.031, 0.002, -5.905], [-0.006, 4.362, -5.909], [5.031, 4.361, -5.902], [-1.263, 6.544, -5.903], [-2.522, 4.363, -4.361], [2.514, 4.362, -4.362], [-1.262, 2.18, -4.364], [3.772, 6.542, -4.364], [3.773, 2.18, -4.363], [1.258, 2.182, -4.364], [5.032, 0.003, -4.364], [-0.001, 4.363, -4.366], [2.516, 0.002, -4.361], [5.032, 2.907, -3.853], [3.772, 5.089, -3.852], [6.289, 0.727, -3.853], [-0.004, 2.908, -3.854], [-1.26, 5.088, -3.853], [1.255, 0.726, -3.854], [2.516, 2.909, -3.851], [1.256, 5.091, -3.854], [3.776, 0.727, -3.853], [5.036, 2.907, -2.313], [3.777, 5.088, -2.313], [6.294, 0.727, -2.313], [0.0, 2.907, -2.313], [-1.259, 5.088, -2.313], [1.259, 0.727, -2.313], [2.518, 2.907, -2.313], [1.259, 5.088, -2.313], [3.777, 0.727, -2.313], [-1.259, 3.634, -1.799], [-2.518, 5.814, -1.799], [0.0, 1.454, -1.799], [1.259, 3.634, -1.799], [0.0, 5.814, -1.799], [2.518, 1.454, -1.799], [3.777, 3.634, -1.799], [2.518, 5.814, -1.799], [5.036, 1.454, -1.799], [-1.259, 3.634, -0.257], [-2.518, 5.814, -0.257], [0.0, 1.454, -0.257], [1.259, 3.634, -0.257], [0.0, 5.814, -0.257], [2.518, 1.454, -0.257], [3.777, 3.634, -0.257], [2.518, 5.814, -0.257], [5.036, 1.454, -0.257], [0.0, 4.361, 0.257], [-1.259, 6.541, 0.257], [1.259, 2.18, 0.257], [2.518, 4.361, 0.257], [1.259, 6.541, 0.257], [3.777, 2.18, 0.257], [5.036, 4.361, 0.257], [0.0, 0.0, 0.257], [-1.259, 2.18, 0.257], [0.0, 4.361, 1.799], [-1.259, 6.541, 1.799], [1.259, 2.18, 1.799], [2.518, 4.361, 1.799], [1.259, 6.541, 1.799], [3.777, 2.18, 1.799], [5.036, 4.361, 1.799], [0.0, 0.0, 1.799], [-1.259, 2.18, 1.799], [1.259, 5.088, 2.313], [3.777, 0.727, 2.313], [2.518, 2.907, 2.313], [3.777, 5.088, 2.313], [6.294, 0.727, 2.313], [5.036, 2.907, 2.313], [-1.259, 5.088, 2.313], [1.259, 0.727, 2.313], [0.0, 2.907, 2.313], [1.259, 5.087, 3.854], [3.776, 0.726, 3.856], [2.519, 2.907, 3.854], [3.778, 5.085, 3.852], [6.295, 0.726, 3.852], [5.036, 2.905, 3.851], [-1.255, 5.088, 3.854], [1.26, 0.728, 3.855], [0.0, 2.909, 3.851], [5.038, 1.452, 4.362], [-0.001, 1.454, 4.365], [-1.259, 3.632, 4.365], [2.52, 5.813, 4.361], [1.261, 3.632, 4.365], [0.003, 5.813, 4.366], [-2.519, 5.812, 4.361], [3.779, 3.633, 4.358], [2.517, 1.454, 4.364], [-1.253, 3.631, 5.909], [1.26, 3.632, 5.905], [2.519, 5.816, 5.905], [-2.517, 5.814, 5.906], [5.037, 1.451, 5.908], [3.778, 3.633, 5.898], [-0.0, 1.451, 5.914], [2.518, 1.452, 5.907], [0.001, 5.812, 5.91], [2.52, 4.36, 6.408], [1.262, 6.539, 6.418], [3.776, 2.181, 6.414], [-1.256, 6.541, 6.413], [5.037, 4.359, 6.408], [-1.257, 2.178, 6.426], [1.261, 2.181, 6.42], [3.778, 6.538, 6.42], [0.006, 4.359, 6.418], [2.523, 0.002, 7.964], [2.521, 4.364, 7.96], [3.778, 2.178, 7.965], [1.26, 6.541, 7.972], [5.043, 4.362, 7.961], [1.261, 2.179, 7.975], [7.556, 0.002, 7.976], [0.001, 4.362, 7.97], [-1.254, 2.181, 7.986], [2.523, 2.911, 8.429], [5.032, 2.909, 8.438], [3.781, 5.084, 8.432], [0.007, 2.913, 8.461], [1.261, 5.088, 8.449], [-1.255, 5.09, 8.456], [3.78, 0.729, 8.456], [6.294, 0.723, 8.464], [1.265, 0.724, 8.468], [-1.251, 5.069, 9.84], [1.276, 5.083, 9.853], [3.796, 0.747, 9.839], [5.033, 2.904, 9.857], [1.244, 0.736, 9.855], [2.51, 2.903, 9.859], [3.772, 5.095, 9.858], [0.006, 2.909, 9.883], [6.307, 0.719, 9.884], [3.755, 3.639, 11.547], [2.397, 6.487, 12.142], [0.601, 3.384, 12.141], [5.664, 2.531, 12.716], [-0.074, 5.848, 12.714], [2.675, 1.971, 13.089], [-2.901, 5.403, 13.1], [0.424, 1.197, 13.537], [2.401, 4.414, 13.625], [5.02, 0.718, 14.304], [-0.641, 3.997, 14.303], [4.401, 3.26, 14.824], [-1.27, 6.536, 14.855], [3.248, 6.132, 15.457], [1.339, 2.822, 15.456], [0.752, 5.368, 16.004], [-1.147, 2.105, 15.997], [3.396, 1.665, 16.655], [-2.275, 4.926, 16.651], [1.194, 0.75, 17.05], [3.076, 4.022, 17.034], [0.096, 3.562, 17.691], [5.764, 0.297, 17.692], [5.154, 2.827, 18.196], [-0.509, 6.09, 18.19], [3.968, 5.685, 18.878], [2.079, 2.423, 18.886], [1.471, 4.955, 19.387], [-0.419, 1.68, 19.388], [4.145, 1.224, 20.028], [-1.514, 4.492, 20.042], [1.944, 0.306, 20.423], [3.839, 3.588, 20.426], [0.815, 3.149, 21.078], [2.716, 6.412, 21.082], [5.877, 2.381, 21.617], [0.232, 5.687, 21.615], [-2.829, 5.251, 22.254], [2.834, 1.982, 22.224]]}, "structure_relaxed_in_r2scan": {"lattice_angstrom": [[7.553, 0.0, 0.0], [-3.777, 6.541, 0.0], [-0.61, -0.381, 39.878]], "species": ["Si", "Si", "Si", "Si", "Si", "Si", "Si", "Si", "Ti", "Ti", "Ti", "F", "F", "F", "F", "F", "F", "F", "F", "F", "C", "C", "C", "C", "C", "C", "C", "C", "C", "C", "C", "C", "C", "C", "C", "C", "C", "C", "C", "C", "C", "C", "C", "C", "C", "C", "C", "C", "C", "C", "C", "C", "C", "C", "C", "C", "C", "C", "C", "C", "C", "C", "C", "C", "C", "C", "C", "C", "C", "C", "C", "C", "C", "C", "C", "C", "C", "C", "C", "C", "C", "C", "C", "C", "C", "C", "C", "C", "C", "C", "C", "C", "C", "C", "C", "C", "C", "C", "C", "C", "C", "C", "C", "C", "C", "C", "C", "C", "C", "C", "C", "C", "C", "C", "C", "C", "C", "C", "C", "C", "C", "C", "C", "C", "C", "C", "C", "C", "C", "C", "C", "C", "C", "C", "C", "C", "C", "C", "C", "C", "C", "C", "C", "C", "C", "C", "C", "C", "C", "C", "C", "C", "C", "C", "C", "C", "C", "C", "C", "C", "C", "C", "C", "C", "C", "C", "C", "C", "C", "C", "C", "C", "C", "C", "C", "C", "C", "C", "C", "C", "C", "C", "C", "C", "C", "C", "C", "C", "C", "C", "C", "C", "C", "C", "C", "C", "C", "C", "C", "C", "F", "F", "F", "F", "F", "F", "F", "F", "F", "Ti", "Ti", "Ti", "Si", "Si", "Si", "Si", "Si", "Si", "Si", "Si", "Ti", "Ti", "Ti", "Ti", "Si", "Si", "Si", "Si", "Si", "Si", "Si", "Si", "Ti", "Ti", "Ti", "Ti", "Si", "Si", "Si", "Si", "Si", "Si", "Si", "Si", "Ti", "Ti", "Ti", "Ti"], "cartesian_positions_angstrom": [[2.856, 4.89, -16.658], [0.961, 1.623, -16.656], [-0.207, 4.475, -16.155], [5.562, 1.142, -15.874], [3.311, 0.341, -15.494], [5.137, 3.492, -15.499], [2.356, 2.996, -15.108], [-3.468, 6.363, -14.996], [1.5, 5.366, -14.525], [-0.119, 2.558, -14.517], [-1.43, 5.175, -13.944], [6.296, 2.203, -11.917], [5.028, -0.018, -11.914], [0.218, 4.233, -13.278], [5.07, 4.352, -11.925], [3.79, 2.171, -11.893], [2.547, -0.017, -11.929], [2.52, 4.365, -11.904], [1.268, 2.176, -11.898], [3.777, 6.534, -11.894], [3.783, 2.179, -10.527], [6.314, 2.188, -10.532], [1.261, 6.52, -10.528], [2.504, 4.362, -10.528], [1.254, 2.191, -10.523], [3.782, 6.537, -10.521], [5.057, 4.366, -10.517], [2.527, -0.018, -10.522], [0.002, 4.359, -10.526], [6.299, 0.724, -10.043], [3.783, 0.718, -10.039], [5.049, 2.907, -10.041], [2.521, 2.908, -10.033], [0.003, 2.943, -10.042], [-1.217, 5.067, -10.046], [3.778, 5.082, -10.038], [1.266, 0.725, -10.04], [1.228, 5.066, -10.042], [6.295, 0.727, -8.486], [3.78, 0.719, -8.481], [5.045, 2.908, -8.483], [2.524, 2.906, -8.482], [3.783, 5.086, -8.483], [0.008, 2.896, -8.478], [1.263, 0.724, -8.485], [-1.262, 5.092, -8.483], [1.271, 5.088, -8.478], [5.038, 1.453, -7.968], [3.783, 3.634, -7.972], [-1.248, 3.636, -7.968], [0.005, 5.806, -7.964], [0.004, 1.449, -7.964], [2.523, 5.813, -7.966], [2.521, 1.452, -7.975], [-2.513, 5.812, -7.966], [1.265, 3.631, -7.964], [5.032, 1.458, -6.422], [3.779, 3.635, -6.426], [-0.003, 1.452, -6.423], [2.517, 5.82, -6.425], [2.521, 1.455, -6.43], [-2.52, 5.818, -6.427], [-1.258, 3.635, -6.424], [-0.001, 5.818, -6.42], [1.264, 3.632, -6.419], [2.522, 4.366, -5.907], [3.774, 2.184, -5.906], [-1.26, 2.182, -5.907], [1.26, 2.175, -5.908], [-3.776, 6.541, -5.909], [5.035, 0.004, -5.906], [0.002, 4.362, -5.905], [5.037, 4.365, -5.909], [-1.262, 6.545, -5.906], [-2.52, 4.361, -4.368], [2.516, 4.364, -4.364], [-1.261, 2.18, -4.365], [3.777, 6.541, -4.37], [3.775, 2.182, -4.363], [1.258, 2.182, -4.366], [5.036, 0.003, -4.363], [-0.003, 4.363, -4.36], [2.516, 0.004, -4.365], [5.034, 2.908, -3.854], [3.777, 5.088, -3.852], [6.296, 0.727, -3.852], [-0.001, 2.907, -3.855], [-1.264, 5.091, -3.855], [1.257, 0.729, -3.852], [2.517, 2.91, -3.855], [1.258, 5.09, -3.854], [3.776, 0.729, -3.854], [5.036, 2.907, -2.313], [3.777, 5.088, -2.313], [6.294, 0.727, -2.313], [0.0, 2.907, -2.313], [-1.259, 5.088, -2.313], [1.259, 0.727, -2.313], [2.518, 2.907, -2.313], [1.259, 5.088, -2.313], [3.777, 0.727, -2.313], [-1.259, 3.634, -1.799], [-2.518, 5.814, -1.799], [0.0, 1.454, -1.799], [1.259, 3.634, -1.799], [0.0, 5.814, -1.799], [2.518, 1.454, -1.799], [3.777, 3.634, -1.799], [2.518, 5.814, -1.799], [5.036, 1.454, -1.799], [-1.259, 3.634, -0.257], [-2.518, 5.814, -0.257], [0.0, 1.454, -0.257], [1.259, 3.634, -0.257], [0.0, 5.814, -0.257], [2.518, 1.454, -0.257], [3.777, 3.634, -0.257], [2.518, 5.814, -0.257], [5.036, 1.454, -0.257], [0.0, 4.361, 0.257], [-1.259, 6.541, 0.257], [1.259, 2.18, 0.257], [2.518, 4.361, 0.257], [1.259, 6.541, 0.257], [3.777, 2.18, 0.257], [5.036, 4.361, 0.257], [0.0, 0.0, 0.257], [-1.259, 2.18, 0.257], [0.0, 4.361, 1.799], [-1.259, 6.541, 1.799], [1.259, 2.18, 1.799], [2.518, 4.361, 1.799], [1.259, 6.541, 1.799], [3.777, 2.18, 1.799], [5.036, 4.361, 1.799], [0.0, 0.0, 1.799], [-1.259, 2.18, 1.799], [1.259, 5.088, 2.313], [3.777, 0.727, 2.313], [2.518, 2.907, 2.313], [3.777, 5.088, 2.313], [6.294, 0.727, 2.313], [5.036, 2.907, 2.313], [-1.259, 5.088, 2.313], [1.259, 0.727, 2.313], [0.0, 2.907, 2.313], [1.259, 5.088, 3.856], [3.78, 0.727, 3.855], [2.516, 2.907, 3.854], [3.773, 5.088, 3.854], [6.294, 0.73, 3.854], [5.034, 2.908, 3.854], [-1.257, 5.084, 3.854], [1.26, 0.726, 3.855], [-0.002, 2.906, 3.855], [5.037, 1.456, 4.369], [0.001, 1.453, 4.367], [-1.261, 3.632, 4.367], [2.516, 5.818, 4.367], [1.256, 3.633, 4.366], [-0.001, 5.815, 4.368], [-2.518, 5.812, 4.361], [3.774, 3.634, 4.366], [2.519, 1.453, 4.365], [-1.26, 3.632, 5.91], [1.256, 3.634, 5.91], [2.516, 5.819, 5.911], [-2.519, 5.816, 5.905], [5.036, 1.457, 5.911], [3.774, 3.635, 5.909], [-0.001, 1.453, 5.912], [2.518, 1.453, 5.908], [-0.001, 5.815, 5.91], [2.515, 4.363, 6.422], [1.256, 6.545, 6.424], [3.774, 2.182, 6.424], [-1.261, 6.541, 6.421], [5.034, 4.363, 6.42], [-1.258, 2.18, 6.426], [1.259, 2.18, 6.422], [3.777, 6.54, 6.425], [-0.004, 4.361, 6.423], [2.516, 0.003, 7.97], [2.519, 4.361, 7.98], [3.764, 2.183, 7.979], [1.256, 6.542, 7.973], [5.035, 4.361, 7.973], [1.262, 2.182, 7.981], [7.552, -0.005, 7.98], [-0.003, 4.365, 7.973], [-1.259, 2.182, 7.981], [2.514, 2.912, 8.456], [5.028, 2.907, 8.46], [3.78, 5.084, 8.464], [0.001, 2.912, 8.476], [1.255, 5.09, 8.469], [-1.262, 5.092, 8.479], [3.773, 0.728, 8.479], [6.293, 0.725, 8.474], [1.257, 0.726, 8.482], [-1.27, 5.082, 9.845], [1.251, 5.099, 9.844], [3.771, 0.733, 9.843], [5.028, 2.913, 9.847], [1.239, 0.734, 9.847], [2.501, 2.924, 9.907], [3.765, 5.095, 9.876], [-0.01, 2.905, 9.855], [6.3, 0.725, 9.855], [3.685, 3.665, 11.879], [2.482, 6.468, 12.57], [0.662, 3.311, 12.571], [5.677, 2.521, 13.004], [0.026, 5.779, 13.051], [2.745, 1.951, 13.469], [-2.852, 5.34, 13.473], [0.524, 1.135, 13.926], [2.444, 4.387, 14.004], [5.063, 0.694, 14.647], [-0.606, 3.965, 14.646], [4.438, 3.235, 15.194], [-1.23, 6.51, 15.188], [3.271, 6.088, 15.845], [1.382, 2.822, 15.837], [0.77, 5.351, 16.376], [-1.112, 2.081, 16.381], [3.437, 1.635, 17.014], [-2.229, 4.903, 17.013], [1.239, 0.724, 17.418], [3.129, 3.992, 17.433], [0.155, 3.53, 18.053], [5.815, 0.257, 18.054], [5.189, 2.804, 18.574], [-0.475, 6.075, 18.576], [4.008, 5.666, 19.277], [2.118, 2.398, 19.274], [1.49, 4.935, 19.799], [-0.391, 1.671, 19.802], [4.178, 1.206, 20.425], [-1.484, 4.478, 20.421], [1.977, 0.295, 20.838], [3.872, 3.569, 20.84], [0.88, 3.115, 21.468], [2.757, 6.386, 21.478], [5.916, 2.358, 21.999], [0.276, 5.674, 22.004], [-2.817, 5.247, 22.657], [2.893, 1.95, 22.654]]}}], "notes_on_the_results": {"notes": ["in cells 2, 3 and 4 some or most of the terminating atoms have left the carbon, so the face is no longer as it's named", "the relaxation of cell 1 stopped before it had settled, so those values aren't a fully relaxed interface's", "at electron barriers under 0.36 eV the Fermi level is inside r²SCAN's own conduction band, whose electrons may hold the barrier up", "the search could add or remove atoms at the chemical potentials given, as if from a reservoir, and the interface energy includes what that gained; had the two crystals been their only source, with pure elements left over, the same cells would give −3.74 J/m², or less if those elements reacted in turn"]}, "run_times": ["structure search with the learned potential PET-MAD, 4 runs (232 to 250 atoms): 1,601 to 2,695 s each on 16 vCPUs (AMD EPYC).", "r²SCAN relaxation in our DFT code, 4 runs (232 to 250 atoms): 662 to 961 s each on 16 vCPUs (AMD EPYC, Intel Xeon).", "r²SCAN single point in our DFT code, 4 runs (232 to 250 atoms): 794 to 1,953 s each on 16 vCPUs (AMD EPYC, Intel Xeon)."]}